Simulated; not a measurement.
{"subject": "A step of wet etching: the Si–C bond of Si(CH₂SiH₃)F₂–CH₂SiH₃, attacked in water by HF, with 3 further water molecules", "context": "The cluster is a free molecule that stands for one site of SiC or SiCO, with no lattice to hold it. The etchant is met in dilute HF. Clusters and etchants are crossed systematically, so this needn't be a workable etch, and one step's rate isn't a film's etch rate.", "cluster_smiles": "F[Si:1](F)(C[SiH3])[CH2:2][SiH3]", "etchant_smiles": "[FH:3]", "numbered_atoms": "1 is the centre, 2 leaves it, and 3 or an atom like it attacks. Protons on N, O, S and halogens are free to move, so the names are of the starting forms.", "total_charge": 0, "method": {"search": "A learned potential (OrbMol-v2), with a correction for the solvent that we fitted to DFT, searched at random for the complexes, intermediates and saddles, with protons passing directly or by way of the other molecules. It kept only paths on which the named etchant breaks the named bond, though a water may bind the centre too, and which leave the cluster's other bonds whole. So an attack by another of the molecules, on another bond or on a capping group may be faster. Most of that search ran on a quicker network that we taught to copy the potential, which then refined the lowest. All structures are closed shells, so no path by way of radicals, or of the solid's own electrons and holes, was searched.", "structures_and_vibrations": "B3LYP-D4 in PySCF, in a C-PCM continuum of water with SMD's radii (but at least 2 Å for metals), then converged the lowest candidates, followed each saddle downhill to both its ends by relaxations in short steps, and gave the vibrations, by differences of its forces. Its basis is def2-SVP on H to F, and def2-TZVP on heavier atoms without the main groups' f functions, with diffuse functions on N, chalcogens and halogens. Every structure, vibration and energy here is from DFT or beyond. ", "energies": "Final energies are single points by PySCF, in the def2-TZVPD basis with density fitting, in SMD's continuum of water at 25 °C, with SMD18's radii for Br and I and at least 2 Å for each metal. Elements past Kr have def2's scalar-relativistic core potentials, and there is no other relativity, no spin–orbit coupling and no counterpoise correction. The second continuum is C-PCM, with 1.2 times the van der Waals radii (1.32 Å for H, and at least 2.4 Å for metals) and no surface tensions. The values in a vacuum are on the same structures. There most ions with two or more negative charges don't bind their last electrons, which only the basis holds in. CCSD(T) is a composite estimate of its basis limit in a vacuum, with ωB97M-V's solvation energy added: Hartree–Fock in quadruple zeta, MP2's correlation extrapolated from triple and quadruple zeta (both by PySCF), and Psi4's DLPNO-CCSD(T) less its local MP2 in triple zeta, with its normal cut-offs, but for a tight one on pairs and looser ones on triples. The bases are jun-cc-pV(n+d)Z for H, B to F and Al to Cl, cc-pwCVnZ for the d block, and aug-cc-pwCVnZ less its highest diffuse shell for the heavier p block, with core potentials from Cu on. The d block's outer cores and the heavier p block's d shells are correlated, and other cores are frozen. On 14 small reactions of ours, the local approximation was 0.014 eV (0.6% of their mean size) from canonical CCSD(T) on average, and at most 0.04 eV (3%), and bound every complex a little too weakly.", "charges_and_bond_orders": "Charges, Wiberg's bond orders (both in intrinsic atomic orbitals) and frontier levels are ωB97M-V's in SMD. Atoms are numbered by their lines in that point's own structure, and angles are in degrees.", "free_energies": "A free energy adds to each method's energy the zero-point and thermal terms of a rigid rotor and harmonic oscillator, with Grimme's free-rotor entropy for soft modes, at 1 mol/L. Each state is the lowest arrangement that was found for it, with no symmetry number or entropy of conformers, so values are for one bond. Changes of conformer and of hydrogen bonds, the moves of protons away from an intermediate's centre or within the reactants' and products' complexes, and a metal's uptake of water are all taken to be fast.", "barriers_and_rates": "The barrier is the largest rise in free energy along the path, from the separate reactants, their complex, or any intermediate that is reached before that rise's top. B3LYP-D4, with estimated thermal terms, judges which minima off the path are so reached. But where such a minimum seemed deep enough to raise the barrier, and its way in lay within about 30 kJ/mol of that top, ωB97M-V at 25 °C settles it for all methods. Every method's barrier is along the path that is lowest by ωB97M-V, which needn't be its own lowest. Rates are Eyring's, with no tunnelling or recrossing. The continuum is that of pure water at 25 °C at every temperature, which is a rough stand-in for a hot or concentrated bath, and its own entropy is counted in the energy. Bringing molecules together costs a gas's entropy here, so a barrier from the separate reactants probably grows too fast with temperature, by roughly 15 kJ/mol in 100 K, and these rates give no reliable activation energy."}, "known_errors": "These calculations missed their check against measurements, in every method. On 31 measured rates of molecules in water, ωB97M-V's barriers are 13 kJ/mol (17%) off on average, which is over a hundredfold in rate. It orders 49 of 53 clearly different pairs of molecules' rates rightly, but its differences are about as far off as the measured ones are large. Against 19 etch rates of Si, Ge and their compounds, each taken as one site's barrier, it's 27 kJ/mol (30%) off, and orders only 16 of 21 clear pairs rightly, so it doesn't predict selectivities. Its 22 activation energies are 30 kJ/mol (51%) too low on average. No molecule tested an oxidation, fluoride's attack on Si, or any bond of Si or Ge but Si–O, and nothing tested HfO₂, ZrO₂, a low-k film or any III–V compound but AlN. In our own tests, three new searches in place of the one, with an earlier and less thorough way of following them up, moved 102 barriers by 4 kJ/mol (6%) on average, 13 of them by over 10, and by at most 26. Converging and vibrating the structures again in a triple-zeta basis on every atom moved 21 smaller cases' barriers by 1.2 kJ/mol (1.4%) on average, and by at most 4. The forces leave out the grid's response. Adding it, on a finer grid, moved 34 structures' free energies by 0.3 kJ/mol on average (0.4% of a typical barrier), and by at most 3.", "separate_reactants": {"about": "The zero of every level is the cluster alone at 1 mol/L, and the etchant together with its waters at 1 mol/L, each in the continuum.", "cluster": {"centre": "Si2", "centre's_charge": 1.85, "centre's_neighbours": [{"atoms": "Si2–C6", "group": "CH₂(Si), which leaves", "length_ang": 1.836, "bond_order": 0.81, "charge": -1.15}, {"atoms": "Si2–F1", "group": "F", "length_ang": 1.623, "bond_order": 0.64, "charge": -0.58, "hydrogen_bonds_accepted": 0, "angle_from_the_leaving_atom": 109}, {"atoms": "Si2–F3", "group": "F", "length_ang": 1.623, "bond_order": 0.63, "charge": -0.58, "hydrogen_bonds_accepted": 0, "angle_from_the_leaving_atom": 109}, {"atoms": "Si2–C4", "group": "CH₂(Si)", "length_ang": 1.837, "bond_order": 0.82, "charge": -1.14, "angle_from_the_leaving_atom": 117}], "highest_filled_eV": -10.735, "lowest_empty_eV": 0.97}, "etchant_with_its_waters": {"molecules": "HF + 3 H₂O", "highest_filled_eV": -11.694}}, "mechanism": "associative: the centre takes a new group, and the bond breaks afterwards", "lowest_path_found": [{"point": "the reactants' complex", "molecules": "Si₃C₂H₁₀F₂ + HF + 3 H₂O", "free_energy_at_25_C_kJ_per_mol": {"ωB97M-V": 32.9, "PBE0-D3(BJ)": 31.7, "r²SCAN-D4": 31.3, "LC-ωPBE-D3(BJ)": 33.6, "ωB97M-V in C-PCM": 37.7}, "energy_without_thermal_terms_by_ωB97M-V_kJ_per_mol": -20.3, "centre": "Si2", "centre's_charge": 1.84, "centre's_neighbours": [{"atoms": "Si2–C6", "group": "CH₂(Si), which leaves", "length_ang": 1.834, "bond_order": 0.83, "charge": -1.13}, {"atoms": "Si2–F1", "group": "F", "length_ang": 1.628, "bond_order": 0.63, "charge": -0.57, "hydrogen_bonds_accepted": 1, "angle_from_the_leaving_atom": 109}, {"atoms": "Si2–F3", "group": "F", "length_ang": 1.627, "bond_order": 0.63, "charge": -0.57, "hydrogen_bonds_accepted": 1, "angle_from_the_leaving_atom": 109}, {"atoms": "Si2–C4", "group": "CH₂(Si)", "length_ang": 1.833, "bond_order": 0.82, "charge": -1.14, "angle_from_the_leaving_atom": 118}]}, {"point": "saddle 1", "what": "Between the two ends of its descents, Si2–F8 forms and H22 moves from F8 to O9.", "unstable_mode_per_cm": "204i", "that_mode_mostly_changes": ["Si2–F8", "F8–H22", "O9–H22"], "free_energy_at_25_C_kJ_per_mol": {"ωB97M-V": 41.3, "PBE0-D3(BJ)": 46.8, "r²SCAN-D4": 39.8, "LC-ωPBE-D3(BJ)": 45.9, "ωB97M-V in C-PCM": 50.1}, "energy_without_thermal_terms_by_ωB97M-V_kJ_per_mol": -7.8, "centre": "Si2", "centre's_charge": 1.79, "centre's_neighbours": [{"atoms": "Si2–C6", "group": "CH₂(Si), which leaves", "length_ang": 1.85, "bond_order": 0.82, "charge": -1.11}, {"atoms": "Si2–F1", "group": "F", "length_ang": 1.665, "bond_order": 0.56, "charge": -0.62, "hydrogen_bonds_accepted": 0, "angle_from_the_leaving_atom": 100}, {"atoms": "Si2–F3", "group": "F", "length_ang": 1.643, "bond_order": 0.6, "charge": -0.57, "hydrogen_bonds_accepted": 1, "angle_from_the_leaving_atom": 115}, {"atoms": "Si2–C4", "group": "CH₂(Si)", "length_ang": 1.85, "bond_order": 0.82, "charge": -1.11, "angle_from_the_leaving_atom": 124}, {"atoms": "Si2–F8", "group": "F", "length_ang": 2.275, "bond_order": 0.17, "charge": -0.62, "hydrogen_bonds_accepted": 1, "angle_from_the_leaving_atom": 83}], "other_changing_bonds": [{"atoms": "F8–H22", "length_ang": 1.192, "bond_order": 0.36}, {"atoms": "O9–H22", "length_ang": 1.158, "bond_order": 0.47}], "other_imaginary_modes_counted_as_real_per_cm": ["16i"]}, {"point": "intermediate 1", "what": "an adduct", "molecules": "Si₃C₂H₁₀F₃⁻ + H₃O⁺ + 2 H₂O", "free_energy_at_25_C_kJ_per_mol": {"ωB97M-V": 39.8, "PBE0-D3(BJ)": 45.7, "r²SCAN-D4": 38.5, "LC-ωPBE-D3(BJ)": 44.6, "ωB97M-V in C-PCM": 52.7}, "energy_without_thermal_terms_by_ωB97M-V_kJ_per_mol": -20.4, "centre": "Si2", "centre's_charge": 1.78, "centre's_neighbours": [{"atoms": "Si2–C6", "group": "CH₂(Si), which leaves", "length_ang": 1.871, "bond_order": 0.79, "charge": -1.1}, {"atoms": "Si2–F1", "group": "F", "length_ang": 1.843, "bond_order": 0.38, "charge": -0.62, "hydrogen_bonds_accepted": 1, "angle_from_the_leaving_atom": 89}, {"atoms": "Si2–F3", "group": "F", "length_ang": 1.675, "bond_order": 0.56, "charge": -0.58, "hydrogen_bonds_accepted": 1, "angle_from_the_leaving_atom": 117}, {"atoms": "Si2–C4", "group": "CH₂(Si)", "length_ang": 1.87, "bond_order": 0.78, "charge": -1.1, "angle_from_the_leaving_atom": 126}, {"atoms": "Si2–F8", "group": "F", "length_ang": 1.723, "bond_order": 0.49, "charge": -0.66, "hydrogen_bonds_accepted": 0, "angle_from_the_leaving_atom": 94}], "imaginary_modes_counted_as_real_per_cm": ["29i"]}, {"point": "saddle 2", "what": "Between the two ends of its descents, Si2–C6 breaks, H22 moves from O10 to O9 and H24 moves from O9 to C6.", "unstable_mode_per_cm": "1241i", "that_mode_mostly_changes": ["O9–H24", "C6–H24"], "free_energy_at_25_C_kJ_per_mol": {"ωB97M-V": 156.7, "PBE0-D3(BJ)": 155.9, "r²SCAN-D4": 142.4, "LC-ωPBE-D3(BJ)": 158.2, "ωB97M-V in C-PCM": 163.8}, "energy_without_thermal_terms_by_ωB97M-V_kJ_per_mol": 102.7, "centre": "Si2", "centre's_charge": 1.85, "centre's_neighbours": [{"atoms": "Si2–C6", "group": "CH₃(Si), which leaves", "length_ang": 2.022, "bond_order": 0.51, "charge": -1.08}, {"atoms": "Si2–F1", "group": "F", "length_ang": 1.729, "bond_order": 0.47, "charge": -0.62, "hydrogen_bonds_accepted": 1, "angle_from_the_leaving_atom": 86}, {"atoms": "Si2–F3", "group": "F", "length_ang": 1.648, "bond_order": 0.6, "charge": -0.59, "hydrogen_bonds_accepted": 0, "angle_from_the_leaving_atom": 114}, {"atoms": "Si2–C4", "group": "CH₂(Si)", "length_ang": 1.864, "bond_order": 0.79, "charge": -1.11, "angle_from_the_leaving_atom": 128}, {"atoms": "Si2–F8", "group": "F", "length_ang": 1.702, "bond_order": 0.51, "charge": -0.65, "hydrogen_bonds_accepted": 0, "angle_from_the_leaving_atom": 87}], "other_changing_bonds": [{"atoms": "C6–H24", "length_ang": 1.354, "bond_order": 0.43}, {"atoms": "O9–H22", "length_ang": 1.022, "bond_order": 0.66}, {"atoms": "O9–H24", "length_ang": 1.291, "bond_order": 0.35}, {"atoms": "O10–H22", "length_ang": 1.56, "bond_order": 0.18}]}, {"point": "the products' complex", "molecules": "Si₂CH₅F₃ + SiCH₆ + 3 H₂O", "free_energy_at_25_C_kJ_per_mol": {"ωB97M-V": -61.3, "PBE0-D3(BJ)": -47.8, "r²SCAN-D4": -58.2, "LC-ωPBE-D3(BJ)": -51.6, "ωB97M-V in C-PCM": -53.0}, "energy_without_thermal_terms_by_ωB97M-V_kJ_per_mol": -99.7, "centre": "Si2", "centre's_charge": 2.02, "centre's_neighbours": [{"atoms": "Si2–C6", "group": "CH₃(Si), which leaves", "length_ang": 4.415, "bond_order": 0, "charge": -0.88}, {"atoms": "Si2–F1", "group": "F", "length_ang": 1.598, "bond_order": 0.66, "charge": -0.57, "hydrogen_bonds_accepted": 0}, {"atoms": "Si2–F3", "group": "F", "length_ang": 1.597, "bond_order": 0.66, "charge": -0.57, "hydrogen_bonds_accepted": 0}, {"atoms": "Si2–C4", "group": "CH₂(Si)", "length_ang": 1.811, "bond_order": 0.84, "charge": -1.16}, {"atoms": "Si2–F8", "group": "F", "length_ang": 1.596, "bond_order": 0.65, "charge": -0.56, "hydrogen_bonds_accepted": 0}], "imaginary_modes_counted_as_real_per_cm": ["18i"]}], "barrier": {"at_25_C_kJ_per_mol": {"ωB97M-V": 156.7, "PBE0-D3(BJ)": 155.9, "r²SCAN-D4": 142.4, "LC-ωPBE-D3(BJ)": 158.2, "ωB97M-V in C-PCM": 163.8}, "range_over_the_methods_kJ_per_mol": 21.4, "that_range_as_percent_of_ωB97M-V's_barrier": 14, "by_ωB97M-V_it_runs": "from the separate reactants to saddle 2", "its_parts_by_ωB97M-V_kJ_per_mol": {"energy_in_a_vacuum": 118.2, "the_continuum": -15.5, "zero_point_energy": 0.5, "thermal_enthalpy": -0.8, "minus_T_times_entropy": 54.3}, "the_same_rise_by_the_structures'_B3LYP-D4_kJ_per_mol": 174.5}, "rates": [{"celsius": 25, "barrier_by_ωB97M-V_kJ_per_mol": 156.7, "log10_of_the_rate_per_second_with_1_mol_per_L_of_etchant": {"ωB97M-V": -14.7, "PBE0-D3(BJ)": -14.5, "r²SCAN-D4": -12.1, "LC-ωPBE-D3(BJ)": -14.9, "ωB97M-V in C-PCM": -15.9}, "log10_of_the_dilute_rate_constant_from_the_separate_reactants_by_ωB97M-V_L_per_mol_s": -14.7}, {"celsius": 80, "barrier_by_ωB97M-V_kJ_per_mol": 167.0, "log10_of_the_rate_per_second_with_1_mol_per_L_of_etchant": {"ωB97M-V": -11.8, "PBE0-D3(BJ)": -11.7, "r²SCAN-D4": -9.7, "LC-ωPBE-D3(BJ)": -12.1, "ωB97M-V in C-PCM": -12.9}}], "net_reaction": {"about": "That bond's reaction with the neutral reagent, between separate molecules in the continuum with no explicit water, each at 1 mol/L but for water, which is pure. Against eight measured equilibria, ωB97M-V's net reactions are 28 kJ/mol (109%) too favourable for the four in which HF replaces a borate's OH, and 6 (47%) off on average for the rest. Against the NBS tables (Wagman et al., J. Phys. Chem. Ref. Data 11, Suppl. 2, 1982), ωB97M-V in SMD hydrates a lone HF 14 kJ/mol (43%) too weakly, and a water 4 kJ/mol (16%) too strongly, which by itself makes the side with HF too high.", "smiles": "F + F[Si](F)(C[SiH3])C[SiH3] >> C[SiH3] + F[Si](F)(F)C[SiH3]", "free_energy_at_25_C_kJ_per_mol": {"ωB97M-V": -121.1, "PBE0-D3(BJ)": -113.4, "r²SCAN-D4": -127.4, "LC-ωPBE-D3(BJ)": -112.1, "CCSD(T)": -122.4, "ωB97M-V in C-PCM": -124.7}, "energy_without_thermal_terms_by_ωB97M-V_kJ_per_mol": -115.8}, "other_saddles_or_held_points": {"about": "These are the structures' own B3LYP-D4 energies, with no thermal terms, above the reactants' complex. None is on the paths above.", "list": [{"between": ["the reactants' complex", "the products' complex"], "is_a_saddle": true, "energy_kJ_per_mol": 179.4, "changing_bonds_ang": ["Si–C 2.05", "Si–F 1.74", "C–H 1.28", "O–H 1.39"]}]}, "starts_in_the_search": 8225, "series": ["SiF–CH₂SiH₃, with F or CH₂SiH₃ on the centre, in which what changes is the number of CH₂SiH₃ groups on the centre", "Si(CH₂SiH₃)F₂–CH₂SiH₃ with each etchant"], "structures_ang": {"the separate cluster": ["F 1.136 -1.519 1.527", "Si 0.130 -0.770 0.498", "F -1.337 -1.204 1.040", "C 0.364 -1.466 -1.185", "Si -0.762 -0.843 -2.557", "C 0.324 1.046 0.689", "Si 0.230 1.783 2.417", "H 1.407 -1.263 -1.489", "H 0.254 -2.564 -1.122", "H -2.186 -1.106 -2.224", "H -0.587 0.619 -2.748", "H -0.437 -1.532 -3.831", "H -0.449 1.529 0.064", "H 1.300 1.324 0.250", "H 0.370 3.259 2.346", "H -1.074 1.462 3.052", "H 1.317 1.245 3.273"], "the reactants' complex": ["F -0.334 -1.733 1.229", "Si -0.542 -0.119 1.187", "F 0.837 0.425 1.858", "C -0.599 0.427 -0.562", "Si -0.550 2.274 -0.909", "C -1.953 0.325 2.270", "Si -3.675 -0.223 1.742", "F 1.481 -1.858 -2.743", "O 2.637 0.646 -2.243", "O 1.949 -2.582 -0.487", "O 3.225 -0.344 0.265", "H -1.525 0.021 -1.009", "H 0.246 -0.040 -1.095", "H 0.695 2.875 -0.368", "H -0.604 2.516 -2.371", "H -1.711 2.949 -0.272", "H -1.756 -0.077 3.280", "H -1.967 1.427 2.359", "H -4.024 0.373 0.428", "H -4.674 0.216 2.747", "H -3.736 -1.702 1.621", "H 1.646 -2.194 -1.788", "H 2.223 -0.178 -2.572", "H 3.415 0.777 -2.806", "H 1.131 -2.629 0.038", "H 2.449 -1.799 -0.115", "H 3.061 0.119 -0.593", "H 2.654 0.107 0.908"], "saddle 1": ["F 1.887 1.619 -1.762", "Si 0.655 0.583 -1.338", "F 0.997 0.638 0.268", "C -0.813 1.588 -1.845", "Si -1.497 2.745 -0.540", "C 1.200 -0.959 -2.202", "Si 2.258 -2.139 -1.202", "F -0.946 -0.799 -0.499", "O -1.004 -1.484 1.748", "O 1.440 -0.904 2.603", "O -2.688 0.183 2.945", "H -0.513 2.205 -2.710", "H -1.629 0.925 -2.170", "H -0.443 3.667 -0.041", "H -2.599 3.569 -1.102", "H -2.037 1.994 0.622", "H 1.784 -0.657 -3.089", "H 0.319 -1.518 -2.554", "H 2.740 -3.254 -2.060", "H 1.496 -2.725 -0.071", "H 3.449 -1.443 -0.646", "H -0.966 -1.142 0.643", "H -1.627 -0.866 2.235", "H -0.091 -1.335 2.135", "H 1.634 -0.316 1.851", "H 2.076 -1.632 2.522", "H -2.403 0.451 3.833", "H -2.677 1.004 2.425"], "intermediate 1": ["F -0.589 0.563 0.774", "Si 1.238 0.369 0.630", "F 0.874 -0.739 -0.572", "C 1.283 -0.276 2.385", "Si 0.853 -2.088 2.554", "C 1.360 2.163 0.112", "Si 1.044 2.466 -1.705", "F 2.906 0.048 0.339", "O -0.988 -2.699 -1.147", "O -2.404 -0.697 -0.397", "O -2.994 0.656 -2.507", "H 2.291 -0.136 2.808", "H 0.569 0.286 3.010", "H 0.947 -2.533 3.971", "H 1.777 -2.939 1.757", "H -0.531 -2.364 2.088", "H 0.632 2.769 0.674", "H 2.369 2.546 0.336", "H 1.183 3.908 -2.044", "H -0.330 2.049 -2.095", "H 2.002 1.712 -2.557", "H -1.683 -0.168 0.093", "H -1.000 -3.445 -0.526", "H -0.147 -2.231 -0.972", "H -2.659 -0.159 -1.230", "H -1.937 -1.556 -0.708", "H -2.276 1.294 -2.665", "H -3.793 1.199 -2.403"], "saddle 2": ["F -0.330 0.707 -1.764", "Si -1.307 0.152 -0.451", "F -2.640 0.457 -1.372", "C -0.731 1.511 0.687", "Si -1.600 3.151 0.430", "C -0.461 -1.654 -0.782", "Si -0.474 -3.441 -0.111", "F -2.290 -0.622 0.704", "O 0.811 -1.201 1.466", "O 2.898 0.192 0.859", "O 2.346 1.226 -1.583", "H 0.344 1.695 0.532", "H -0.875 1.225 1.741", "H -3.058 3.034 0.695", "H -1.051 4.179 1.353", "H -1.423 3.644 -0.960", "H -1.413 -1.755 -1.345", "H 0.339 -1.566 -1.528", "H 0.916 -3.871 0.159", "H -1.284 -3.525 1.125", "H -1.063 -4.327 -1.144", "H 1.641 -0.645 1.249", "H 0.350 -0.766 2.202", "H 0.075 -1.299 0.410", "H 3.688 -0.364 0.771", "H 2.746 0.585 -0.041", "H 2.468 2.188 -1.616", "H 1.381 1.089 -1.685"], "the products' complex": ["F 1.387 -0.794 2.608", "Si 1.463 -0.521 1.036", "F 2.187 -1.808 0.427", "C 2.288 1.035 0.614", "Si 2.555 1.467 -1.204", "C -1.710 2.133 -0.506", "Si -1.996 1.813 1.312", "F -0.051 -0.593 0.532", "O -0.415 -3.555 -0.974", "O 0.244 -1.316 -2.488", "O -1.972 -2.723 1.162", "H 3.278 1.022 1.104", "H 1.709 1.851 1.082", "H 1.257 1.617 -1.900", "H 3.350 0.407 -1.870", "H 3.297 2.749 -1.275", "H -2.670 2.167 -1.047", "H -1.197 3.097 -0.654", "H -2.648 0.494 1.537", "H -2.882 2.857 1.898", "H -0.721 1.831 2.077", "H -0.969 -3.280 -0.206", "H -0.002 -2.091 -1.929", "H 0.393 -3.918 -0.580", "H -1.089 1.340 -0.949", "H -0.206 -0.564 -2.076", "H -1.970 -1.752 1.166", "H -2.909 -2.968 1.101"]}, "run_times": ["search by a learned potential (OrbMol-v2) plus a model of solvation (28 atoms): 940 s on 32 vCPUs (AMD EPYC).", "convergence of saddles, with the descents to their ends, by B3LYP-D4 in C-PCM water, in PySCF, 3 runs (28 atoms): 594 to 1,550 s each on 8 vCPUs (AMD EPYC).", "relaxation of the lowest candidates by B3LYP-D4 in C-PCM water, in PySCF, 4 runs (28 atoms): 374 to 523 s each on 8 vCPUs (AMD EPYC).", "vibrations by B3LYP-D4 in C-PCM water, in PySCF, 7 runs (17 to 28 atoms): 193 to 1,417 s each on 16 vCPUs (AMD EPYC, Intel Xeon).", "def2-TZVPD single points in PySCF, in four functionals in SMD water, and in ωB97M-V also in C-PCM and a vacuum, 14 runs (2 to 28 atoms): 11 to 1,281 s each on 4 vCPUs (AMD EPYC, Intel Xeon).", "search by a learned potential (OrbMol-v2) plus a model of solvation, 4 runs (11 to 17 atoms): 21 to 238 s each on 16 vCPUs (AMD EPYC).", "relaxation of the lowest candidates by B3LYP-D4 in C-PCM water, in PySCF, 9 runs (2 to 17 atoms): 12 to 131 s each on 4 vCPUs (AMD EPYC, Intel Xeon).", "vibrations by B3LYP-D4 in C-PCM water, in PySCF, 5 runs (2 to 11 atoms): 7 to 190 s each on 4 vCPUs (AMD EPYC, Intel Xeon).", "search by a learned potential (OrbMol-v2) plus a model of solvation, 2 runs (2 to 8 atoms): 11 to 21 s each on 4 vCPUs (AMD EPYC, Intel Xeon)."]}